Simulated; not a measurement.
{"formula": "Gd4CoCd", "space_group": "F-43m", "property": "Bader charges", "method": {"name": "r²SCAN, with Bader's analysis of the density", "program": "our DFT code", "known_error": "In our tests on over 100 crystals, our DFT code's and VASP's mean charges of an element differed by 0.01 e in the median, and by about 0.3 e at most, in perchlorates, where our DFT code's match a calculation with all the electrons."}, "notes": ["Sites are numbered by element in the order of the structure's list, and are given only where an element's atoms differ by 0.05 e or more.", "A range is over the atoms of one site, which the magnetic order or its distortion makes unlike.", "A Bader charge is not an oxidation state: in a salt it's usually smaller, and in an alloy it also counts how the atoms share the space.", "Our own script averages the atoms' charges, and gives any maximum of the density on a bond between two like atoms of a non-metal or metalloid to those atoms.", "Electrons between the atoms, as in an electride, count as an atom's unless the density has a maximum there.", "The remaining notes are on the crystal's structure and ground state.", "r²SCAN can give a metal moments that are too large, or that the real one lacks, and can choose the wrong order."], "caution": "The crystal's structure or ground state is in some doubt; see the notes after the results.", "values": {"mean_charges_e": {"Gd": 0.8, "Co": -1.97, "Cd": -1.25}, "charges_of_unlike_sites_e": {"Gd1": 1.03, "Gd2": 0.6, "Gd3": 0.86, "Cd": {"from": -1.27, "to": -1.17}}, "mean_basin_volumes_Å3": {"Gd": 24.7, "Co": 27.2, "Cd": 31.6}}, "structure": {"cell": {"a": 13.612}, "sites": [["Gd", "16e", 0.0963, 0.0963, 0.0963], ["Gd", "24f", 0.3123, 0, 0], ["Gd", "24g", 0.5598, 0.25, 0.25], ["Co", "16e", 0.8894, 0.8894, 0.8894], ["Cd", "16e", 0.3293, 0.3293, 0.3293]], "relaxed_in": "r²SCAN", "starting_structure": "a calculated one from the Open Quantum Materials Database"}, "ground_state": {"method": "r²SCAN", "program": "our DFT code", "energy_above_hull_meV_per_atom": 0, "magnetic_order": "antiferromagnetic"}, "notes_on_the_results": {"notes": ["The remaining notes are on the crystal's structure and ground state.", "In its magnetic order, a distortion strains the crystal by up to 0.8% and shifts atoms by up to 0.05 Å, which is averaged out in the structure that is given."]}, "run_times": {"this_property": ["Our DFT code, r²SCAN single point with Bader charges (48 atoms, 108 k-points, spin-polarised): 25 min on 16 vCPUs (AMD EPYC)."]}}